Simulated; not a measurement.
{"formula": "Ba3Ga2TiO8", "space_group": "P-3m1", "property": "effective masses", "method": {"name": "r²SCAN without spin–orbit coupling or phonons, as the bare bands' conductivity masses, averaged over each edge's carriers at 300 K", "program": "The DFT code and BoltzTraP2 26.3.1"}, "notes": ["A carrier's mass is the harmonic mean over directions.", "The distance to the next band is the least at one k-point, among the states within 0.1 eV of the edge.", "The remaining notes are on the crystal's structure and ground state.", "In a wide-gap oxide of Ti, V, Nb, Ta, Mo or W, the gap in r²SCAN is typically 0 to 15% below the measured edge of absorption, by our tests."], "caution": "Some of these results are doubtful; see the notes after them.", "values": {"electron_mass_mₑ": 4.3, "electron_masses_by_direction_mₑ": {"in the ab plane": 3.2, "along c": 15}, "electron_density_of_states_mass_mₑ": 10, "effective_density_of_conduction_states_at_300_K_per_cm3": 8.2e+20, "conduction_bottom_at": "M", "distance_to_the_next_conduction_band_eV": 0.0, "hole_mass_mₑ": 4.4, "hole_masses_by_direction_mₑ": {"in the ab plane": 3.4, "along c": 11}, "hole_density_of_states_mass_mₑ": 5.9, "effective_density_of_valence_states_at_300_K_per_cm3": 3.6e+20, "valence_top_at": "K", "distance_to_the_next_valence_band_eV": 0.0}, "structure": {"cell": {"a": 5.697, "c": 7.387}, "sites": [["Ba", "1a", 0, 0, 0], ["Ba", "2d", "1/3", "2/3", 0.3363], ["Ga", "2d", "1/3", "2/3", 0.7691], ["Ti", "1b", 0, 0, 0.5], ["O", "2d", "1/3", "2/3", 0.0077], ["O", "6i", 0.1614, 0.8386, 0.6594]], "relaxed_in": "r²SCAN", "starting_structure": "a calculated one from the Alexandria database"}, "ground_state": {"method": "r²SCAN", "program": "dft", "energy_above_hull_meV_per_atom": 67, "magnetic_order": "none"}, "notes_on_the_results": {"on_the_method": {"known_error": "We have no test on bands as narrow as its electrons' and holes', whose masses depend strongly on the functional, and whose real carriers often hop as small polarons."}}, "run_times": {"this_property": ["r²SCAN single point with band energies (14 atoms, 48 k-points, bands at 38 k-points): 12 s on 4 vCPUs (AMD EPYC).", "r²SCAN single point with band energies, 4 runs (14 atoms, 48 k-points): from 10 s (bands at 231 k-points) to 15 s (bands at 320 k-points) on 16 vCPUs (AMD EPYC), summing to 50 s.", "BoltzTraP2, band interpolation and Boltzmann transport (14 atoms, 6 bands, 487 irreducible k-points): 7 s on 4 vCPUs (AMD EPYC).", "Together these used 15 vCPU-minutes."]}}